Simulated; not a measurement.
{"formula": "C8H12I2", "space_group": "C2/c", "property": "refractive index and optical absorption", "method": {"name": "r²SCAN+rVV10 by independent particles, moved to HSE06's gap, without excitons, local fields, phonons or spin–orbit coupling", "program": "dft", "known_error": "In our tests on three crystals of molecules or rare-gas atoms the refractive index was 6 to 9% too high, partly because their relaxed cells are denser than the measured ones."}, "notes": ["Local fields, which are strong in a molecule or a molecular ion, would lower the index most along its bonds, and can halve the birefringence. If p, d or f levels of I form a band edge, spin–orbit coupling mixes them, which can brighten a weak or forbidden transition, though not one that parity forbids.", "The onsets rest on HSE06's gap, which is too narrow in such crystals, and leave out excitons, which lower a real edge and so take back much of that error, or reverse it. In our two tests, that gap lay 0.3 and 0.4 eV above the measured edge of absorption.", "Coordinates of k are in the reciprocal axes of the conventional cell.", "The remaining notes are on the crystal's structure and ground state.", "In a crystal of molecules, the gap in r²SCAN+rVV10 was typically 35 to 45% narrower than by G₀W₀ in our tests."], "caution": "Some of these results are doubtful; see the notes after them.", "values": {"refractive_index_at_long_wavelengths": 1.84, "electronic_permittivity": 3.39, "refractive_index_at_589_nm": 1.9, "refractive_index_at_589_nm_by_polarisation": {"at 43° from c": 1.82, "at 38° from a": 1.9, "along b": 1.96}, "birefringence_at_long_wavelengths": 0.121, "birefringence_at_589_nm": 0.147, "abbe_number": 20, "onset_of_direct_absorption_at_1_per_μm_eV": 4.2, "onset_above_band_gap_eV": 0.12, "onset_of_direct_absorption_at_10_per_μm_eV": 4.26, "direct_absorption_at_589_nm_per_μm": 0, "efficiency_of_an_ideal_solar_cell_0.5_μm_thick_by_direct_absorption_percent": 0.0}, "structure": {"cell": {"a": 12.552, "b": 6.379, "c": 12.743, "beta": 94.55}, "sites": [["C", "8f", 0.0382, 0.1637, 0.127], ["C", "8f", 0.038, 0.0339, 0.2099], ["C", "8f", 0.0497, 0.3213, 0.3933], ["C", "8f", 0.1196, 0.1687, 0.048], ["H", "8f", 0.0165, 0.48, 0.3888], ["H", "8f", 0.0809, 0.1463, 0.9687], ["H", "8f", 0.0865, 0.3004, 0.4735], ["H", "8f", 0.1111, 0.3097, 0.338], ["H", "8f", 0.1568, 0.3241, 0.0484], ["H", "8f", 0.1823, 0.0519, 0.0621], ["I", "8f", 0.1557, 0.2106, 0.7326]], "relaxed_in": "r²SCAN+rVV10", "starting_structure": "a measured one from the Crystallography Open Database"}, "ground_state": {"method": "r²SCAN+rVV10", "program": "dft", "energy_above_hull_meV_per_atom": 140, "magnetic_order": "none"}, "notes_on_the_results": {"notes": ["Every transition is moved up by 0.80 eV, which makes the least direct gap 4.20 eV, as in HSE06. The band gap in HSE06 is 4.08 eV, and without phonons nothing is absorbed between the two.", "The transition across r²SCAN+rVV10's least direct gap, at the zone-boundary point k = (1, 0, 0), is forbidden or nearly so: its Kane energy 2|p|²/m is under 0.01 eV. The first transition at that point whose mean Kane energy is 1 eV or more lies 0.15 eV higher. But absorption is strong just above that gap, so the transition across the least direct gap doesn't describe the edge.", "Up to 11 eV, the mean ε₂, smoothed by 0.1 eV, has peaks of 3.4 at 4.8 eV, 3.9 at 6.3 eV, 2.9 at 7.6 eV and 3.2 at 10.1 eV.", "Spin–orbit coupling, which is left out, narrows the least direct gap by 0.10 eV, and may move the onsets by as much.", "The remaining notes are on the crystal's structure and ground state.", "Its volume ends 5% smaller than in the measured structure from which it began. The calculation leaves out thermal and zero-point expansion."]}, "run_times": {"this_property": ["HSE06 single point with band energies (44 atoms, 15 k-points, bands at 6 k-points): 25 s on 16 vCPUs (Intel Xeon).", "r²SCAN+rVV10 single point with independent-particle optics (44 atoms, 50 k-points, 195 bands, k·p interpolation between the k-points): 29 s on 16 vCPUs (Intel Xeon).", "r²SCAN+rVV10 single point with independent-particle optics (44 atoms, 50 k-points, 1 k-point for the optics, 65 empty bands): 37 s on 16 vCPUs (Intel Xeon).", "Together these used 24 vCPU-minutes."]}}